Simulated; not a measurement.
{"formula": "Rb4IBr3", "space_group": "Cmmm", "property": "spin–orbit splittings at the band edges", "method": {"name": "r²SCAN with spin–orbit coupling", "program": "dft", "known_error": "In our tests on 11 semiconductors with no atom heavier than tellurium, r²SCAN's split-off energies were typically 5% under the measured ones (in Carrier and Wei, arXiv:cond-mat/0403409), while its gaps are usually too narrow, and its spin splittings have had only one test against measurement (Sakano et al., arXiv:1205.3005)."}, "notes": ["The bands, and so the gap, were made self-consistent with spin–orbit coupling, with no atom moved.", "The crystal has an inversion, which with time reversal keeps every level twofold, so no band's spins are split.", "The remaining notes are on the crystal's structure and ground state.", "The gap of a halide in r²SCAN+rVV10 is typically 25 to 35% too narrow, by our tests.", "With spin–orbit coupling a gap in r²SCAN+rVV10 is usually too narrow, so it needn't be nearer the real one than the gap without."], "caution": "Some of these results are doubtful; see the notes after them.", "structure": {"cell": {"a": 9.853, "b": 13.933, "c": 4.925}, "sites": [["Rb", "4g", 0.2379, 0, 0], ["Rb", "4j", 0, 0.2442, 0.5], ["I", "2c", 0.5, 0, 0.5], ["Br", "2d", 0, 0, 0.5], ["Br", "4e", 0.25, 0.25, 0]], "relaxed_in": "r²SCAN+rVV10", "starting_structure": "a calculated one from the Alexandria database"}, "values": {"r²SCAN_gap_without_the_coupling_eV": 4.56, "r²SCAN_gap_with_the_coupling_eV": 4.33, "valence_top_at": "Γ", "conduction_bottom_at": "Γ", "valence_spin_splitting_meV": 0, "valence_spin_splitting_coefficient_α_eV_Å": 0, "conduction_spin_splitting_meV": 0, "conduction_spin_splitting_coefficient_α_eV_Å": 0}, "ground_state": {"method": "r²SCAN+rVV10", "program": "dft", "energy_above_hull_meV_per_atom": 10, "magnetic_order": "none"}, "notes_on_the_results": {"notes": ["Without the coupling, the valence edge at Γ has three levels within 158 meV. With it, the second pair of levels there lies 137 meV lower than the first, and the third 530 meV lower. The closest fit to one threefold level has a split-off energy of 446 meV. That doesn't count as a value, since without the coupling another level lies only 295 meV beyond them, and may be among those pairs.", "Without the coupling, the conduction edge isn't a threefold level that lies clear of the other bands, so it gets no split-off energy."]}, "run_times": {"this_property": ["r²SCAN single point, 2 runs (8 atoms): 6 s (32 k-points) and 8 s (120 k-points) on 4 vCPUs (AMD EPYC).", "r²SCAN single point with band energies, 2 runs (8 atoms, 32 k-points): 7 s (bands at 4 k-points) and 11 s (bands at 45 k-points) on 4 vCPUs (AMD EPYC).", "r²SCAN+SOC single point with band energies (8 atoms, 32 k-points, with a search for the band edges over many further k-points): 5 s on 16 vCPUs (AMD EPYC).", "Together these used 3.5 vCPU-minutes."]}}